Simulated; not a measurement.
{"formula": "ZnMn2F6", "space_group": "Pnnm", "property": "Bader charges", "method": {"name": "r²SCAN+U (U = 1.7 eV on Mn), with Bader's analysis of the density", "program": "our DFT code", "known_error": "In our tests on over 100 crystals, our DFT code's and VASP's mean charges of an element differed by 0.01 e in the median, and by about 0.3 e at most, in perchlorates, where our DFT code's match a calculation with all the electrons."}, "notes": ["A Bader charge is not an oxidation state: in a salt it's usually smaller, and in an alloy it also counts how the atoms share the space.", "Our own script averages the atoms' charges, and gives any maximum of the density on a bond between two like atoms of a non-metal or metalloid to those atoms.", "The remaining notes are on the crystal's structure and ground state.", "In our tests on five chlorides and bromides, the gap in r²SCAN with a U was up to 1.5 eV too narrow. We have tested no fluoride, whose gap may be several eV too narrow.", "r²SCAN+U can choose the wrong magnetic order, or give one to a crystal that really has none."], "structure": {"cell": {"a": 4.919, "b": 5.455, "c": 8.947}, "sites": [["Zn", "2a", 0, 0, 0], ["Mn", "4f", 0, 0.5, 0.1884], ["F", "4g", 0.1936, 0.3219, 0], ["F", "8h", 0.2237, 0.8377, 0.1657]], "relaxed_in": "r²SCAN+U (U = 1.7 eV on Mn)", "starting_structure": "a calculated one from the Alexandria database"}, "values": {"mean_charges_e": {"Zn": 1.51, "Mn": 1.66, "F": -0.81}, "mean_basin_volumes_Å3": {"Zn": 8.6, "Mn": 10.3, "F": 15.1}}, "ground_state": {"method": "r²SCAN+U", "program": "our DFT code", "energy_above_hull_meV_per_atom": 32, "magnetic_order": "antiferromagnetic"}, "notes_on_the_results": {"notes": ["The remaining notes are on the crystal's structure and ground state.", "Another structure of this formula, one from Alexandria in space group P4_2/mnm, lies 29 meV per atom below the crystal."]}, "run_times": {"this_property": ["Our DFT code, r²SCAN+U single point with Bader charges (18 atoms, 150 k-points, spin-polarised): 30 s on 16 vCPUs (AMD EPYC)."]}}